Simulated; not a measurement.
{"formula": "Rb2Na(CO3)2", "space_group": "R-3m", "property": "magnetic ordering temperature, exchange couplings and magnons", "method": {"name": "r²SCAN linear response, with a classical Monte Carlo", "program": "The DFT code and UppASD 6.0.2"}, "notes": ["These values belong to the calculated collinear order, which may well not be the real one, and another order would have others.", "The spins are turned slightly, with all the electrons free to relax, and the energy is mapped on E = −Σ J e·e over pairs of unit vectors, so a positive J favours parallel spins.", "The Curie–Weiss temperature is much rougher than an ordering temperature, and can have the wrong sign where couplings compete.", "A coupling's neighbours are the number of such pairs that an atom of its first site has, on average.", "The remaining notes are on the crystal's structure and ground state.", "r²SCAN can give a metal moments that are too large, or that the real one lacks, and can choose the wrong order."], "caution": "Some of these results are doubtful; see the notes after them.", "structure": {"cell": {"a": 5.631, "c": 17.622}, "sites": [["Rb", "6c", 0, 0, 0.2155], ["Na", "3a", 0, 0, 0], ["C", "6c", 0, 0, 0.4104], ["O", "18h", 0.1313, 0.8687, 0.5896]], "relaxed_in": "r²SCAN", "starting_structure": "a calculated one from the Alexandria database"}, "values": {"curie_temperature_K": 28, "mean_field_temperature_K": 142, "curie_weiss_temperature_K": 142, "model_keeps_the_order": true, "magnon_bandwidth_meV": 648, "spin_wave_stiffness_meV_Å2": 135, "exchange_stiffness_pJ_per_m": 0.33, "mean_spins_with_what_they_induce_μB": {"O": 0.17}, "chief_couplings": [{"pair": "O–O", "distance_Å": 2.22, "neighbours": 2, "J_meV": 16.7}, {"pair": "O–O", "distance_Å": 3.36, "neighbours": 2, "J_meV": 0.2}, {"pair": "O–O", "distance_Å": 3.41, "neighbours": 4, "J_meV": 0.2}, {"pair": "O–O", "distance_Å": 4.02, "neighbours": 2, "J_meV": 0.05}, {"pair": "O–O", "distance_Å": 4.06, "neighbours": 1, "J_meV": 0.26}, {"pair": "O–O", "distance_Å": 5.63, "neighbours": 2, "J_meV": 0.25}, {"pair": "O–O", "distance_Å": 5.63, "neighbours": 4, "J_meV": 0.15}]}, "ground_state": {"method": "r²SCAN", "program": "dft", "energy_above_hull_meV_per_atom": 15, "magnetic_order": "ferromagnetic", "kind_of_order_is_decided_in_this_method": false}, "notes_on_the_results": {"notes": ["No d or f shell in it has a moment of over 0.25 μB, so the model takes the atoms with the largest moments for its spins. Such moments needn't act as rigid spins, so its temperatures may be far off.", "An oxide or a halide without a gap is often a false metal, whose couplings can be far from the real crystal's.", "In this calculation it is a metal.", "All of one atom's couplings add up to: O +36.8 meV. The model fades them out between 12 and 24 Å, and each sum is of the faded ones, though the chief couplings are given whole.", "In the model this order is stable against every small turn, so no spiral, canting or other order lies lower.", "Moments this small change their size as they turn, which the model leaves out, so the temperatures may be wrong by a factor of two or more.", "The magnons are from linear spin-wave theory without anisotropy. Their stiffness is the geometric mean of three principal values that run from 59 to 200 meV Å². The higher magnons would be broadened by the electrons' spin flips. The model holds these small moments at a fixed size, so its magnons may be far off.", "The response is on a k-mesh of 675 points, with a smearing of 0.1 eV.", "A metal's distant couplings converge slowly. In our test on 142 metals of up to 16 atoms, by the force theorem, a k-mesh 1.5 times as fine, with the couplings faded out by 36 Å, changed the mean-field temperature by a median 1%. It changed those stiffnesses and magnon speeds that we would give as values by a median 3%, and one in ten by over 14%, and it reversed the order's stability against small turns in 9 of the metals.", "The remaining notes are on the crystal's structure and ground state.", "The magnetic order is undecided, since a rougher run with opposed spins, which are slight within the atomic spheres, ended near or below parallel spins and wasn't followed up.", "The ground state's Fermi level lies about 0.1 eV above a gap of about 0.4 eV, with 1 electron between them for every 11 atoms, and about 0.3 eV below a gap of about 5.2 eV, with 1 hole between them for every 11 atoms. The crystal's carriers and moments are those of holes in its anions' p bands. A functional without exact exchange spreads such holes too far, and so can a hybrid on the same symmetric structure. A real crystal would probably trap them, on single anions or in bonds between two, and not be a magnetic metal."]}, "run_times": {"this_property": ["r²SCAN single point (11 atoms, 108 k-points, spin-polarised, light settings): 13 s on 4 vCPUs (Intel Xeon).", "r²SCAN single point with exchange couplings (11 atoms, 675 k-points, spin-polarised): 7.5 min on 8 vCPUs (Intel Xeon).", "UppASD, classical Heisenberg Monte Carlo temperature scan with the model's ground state and spin waves (6 spins and 6,462 couplings per cell, supercells of some thousands of spins): 2.5 min on 2 vCPUs (Intel Xeon).", "Together these used 66 vCPU-minutes."]}}